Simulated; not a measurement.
{"formula": "La3Cr2CmV2O12", "space_group": "Pmm2", "property": "relaxed structure and formation energy", "method": {"name": "r²SCAN+U (U = 1 eV on Cr and 1 eV on V)", "program": "dft", "known_error": "On oxides and halides with a U in our tests, it missed measured formation enthalpies by 0.03 eV per atom and volumes by 1% on average."}, "notes": ["DFT took every step of the relaxation. No distortion of lower symmetry was looked for, except any that an order of spins or orbitals brings, so the crystal may be unstable against one.", "The values with spin–orbit coupling rest on a further run, with no atom moved and the spins started along c. All the others leave it out. With Pa to Cm we haven't tested the coupling's effect on the formation energy against measurement, and it can differ much between functionals and between programs.", "The hull is built from a list of measured and predicted phases of these elements, in the same method. Most of those were relaxed by a learned potential and then loosely by DFT, which in a few left the potential's cell as it was.", "The energies of the metals with a U, and of O₂, F₂ and Cl₂, each have a shift that is fitted to measured formation enthalpies.", "The density takes Cm's mass number as 247.", "A label such as La1 counts that element's sites, in the structure's order.", "Our list of phases has no other structure of this formula, so none was compared.", "Nearly all the compounds of Cm from which the hull is built are copies of like elements' compounds, so a missing competing phase is likelier than usual.", "Curium has no stable isotope, so this crystal is radioactive.", "Its gap is called direct or indirect in the zone of the magnetic cell, which is twice as large as the crystal's primitive cell and folds its bands.", "In our tests on oxides, the gap in r²SCAN with a U missed measured ones by 0.5 eV on average, and was about as often too wide as too narrow.", "r²SCAN+U can choose the wrong magnetic order, or give one to a crystal that really has none."], "caution": "Some of these results are doubtful; see the notes after them.", "structure": {"cell": {"a": 3.938, "b": 7.709, "c": 7.783}, "sites": [["La", "1a", 0, 0, 0], ["La", "1a", 0, 0, 0.4984], ["La", "1b", 0, 0.5, 0.5069], ["Cr", "2h", 0.5, 0.2508, 0.2517], ["Cm", "1b", 0, 0.5, 0.0236], ["V", "2h", 0.5, 0.2523, 0.7544], ["O", "1c", 0.5, 0, 0.2005], ["O", "1c", 0.5, 0, 0.8012], ["O", "1d", 0.5, 0.5, 0.3025], ["O", "1d", 0.5, 0.5, 0.6992], ["O", "2g", 0, 0.2549, 0.2483], ["O", "2g", 0, 0.2499, 0.7535], ["O", "2h", 0.5, 0.1998, 0.4991], ["O", "2h", 0.5, 0.3063, 0.0059]], "relaxed_in": "r²SCAN+U (U = 1 eV on Cr and 1 eV on V)", "before_relaxation": {"source": "a guess, made by putting other elements into another crystal's structure, with its cell estimated from like compounds, by learned potentials and a fit to DFT's volumes", "space_group": "Pmm2", "cell": {"a": 3.788, "b": 7.763, "c": 7.77}, "sites": [["La", "1a", 0, 0, 0], ["La", "1a", 0, 0, 0.4955], ["La", "1b", 0, 0.5, 0.4985], ["Cr", "2h", 0.5, 0.2507, 0.2489], ["Cm", "1b", 0, 0.5, 0.0041], ["V", "2h", 0.5, 0.2509, 0.7505], ["O", "1c", 0.5, 0, 0.2483], ["O", "1c", 0.5, 0, 0.7465], ["O", "1d", 0.5, 0.5, 0.246], ["O", "1d", 0.5, 0.5, 0.7568], ["O", "2g", 0, 0.2525, 0.2469], ["O", "2g", 0, 0.2517, 0.7511], ["O", "2h", 0.5, 0.249, 0.4969], ["O", "2h", 0.5, 0.2554, 0.0023]]}}, "values": {"formation_energy_eV_per_atom": -3.156, "energy_above_hull_meV_per_atom": 44, "band_gap_eV": 1.05, "gap_is_direct": false, "least_direct_gap_eV": 1.08, "density_g_per_cm3": 7.46, "volume_Å3_per_atom": 11.81, "magnetic_order": "antiferromagnetic", "kind_of_order_is_decided_in_this_method": true, "net_moment_μB_per_formula_unit": 0.0, "formation_energy_with_spin_orbit_eV_per_atom": -3.151, "band_gap_with_spin_orbit_eV": 1.05, "dimensions_of_bonding": 3, "is_polar": true, "nearest_neighbours_Å": {"Cr–O": 1.96, "V–O": 1.96, "La–O": 2.47, "Cm–O": 2.48}, "neighbours": {"La1, La2 and La3": "12 O at 2.47 to 3.07 Å [distorted LaO₁₂ cuboctahedron]", "Cr": "6 O (3 at 1.96 and 3 at 1.97 Å) [CrO₆ octahedron]", "Cm": "10 O at 2.48 to 2.93 Å [2 more O at 3.20 Å]", "V": "6 O at 1.96 to 2.03 Å [VO₆ octahedron]", "O1": "2 Cr at 1.97 Å (157° apart) and 4 La (2 at 2.51 and 2 at 3.04 Å)", "O2": "2 V at 1.98 Å (159° apart) and 4 La (2 at 2.50 and 2 at 3.07 Å)", "O3": "2 Cr at 1.96 Å (157° apart), 2 La at 2.53 Å and 2 Cm at 2.93 Å", "O4": "2 V at 1.96 Å (155° apart) and 2 La at 2.47 Å", "O5": "2 Cr at 1.97 Å (178° apart), 1 Cm at 2.57 Å and 3 La (2 at 2.76 and 1 at 2.77 Å)", "O6": "2 V at 1.97 Å (179° apart), 3 La (2 at 2.72 and 1 at 2.77 Å) and 1 Cm at 2.85 Å", "O7": "1 Cr at 1.96 Å, 1 V at 2.03 Å (Cr–O–V 157°) and 4 La (2 at 2.50 and 2 at 3.04 Å)", "O8": "1 Cr at 1.96 Å, 1 V at 2.00 Å (Cr–O–V 155°), 2 Cm at 2.48 Å and 2 La at 3.07 Å"}, "shortest_distances_of_other_pairs_Å": {"Cr–Cm": 3.27, "La–V": 3.35, "La–Cr": 3.36, "Cm–V": 3.45, "La–Cm": 3.76, "V–V": 3.82, "Cr–Cr": 3.84, "La–La": 3.85, "Cr–V": 3.87, "Cm–Cm": 3.94}, "lowest_mixture_of_other_formulas": [{"formula": "LaCrO3", "space_group": "Pnma", "share_of_atoms": 0.5, "formation_energy_eV_per_atom": -3.199, "structure_is_from": "the Materials Project"}, {"formula": "CmVO3", "space_group": "Pnma", "share_of_atoms": 0.25, "formation_energy_eV_per_atom": -3.137, "structure_is_by_analogy": true}, {"formula": "LaVO3", "space_group": "Pnma", "share_of_atoms": 0.25, "formation_energy_eV_per_atom": -3.264}], "energy_above_that_mixture_meV_per_atom": 44}, "notes_on_the_results": {"notes": ["The crystal's relaxation moved far from the starting structure.", "Through its 12 O, La1 shares faces with 4 La, 4 Cr, 2 Cm and 4 V, and corners with 8 La and 4 Cm. Through its 12 O, La2 shares faces with 6 La, 4 Cr and 4 V, and corners with 8 La and 4 Cm. Through its 12 O, La3 shares faces with 4 La, 4 Cr, 1 Cm and 4 V, an edge with 1 Cm, and corners with 8 La and 2 Cm. Through its 6 O, Cr shares faces with 6 La and 2 Cm, and corners with 4 Cr (Cr–O–Cr 157 to 178°) and 2 V. Through its 10 O, Cm shares faces with 3 La, 4 Cr and 2 Cm, edges with 1 La and 4 V, and corners with 10 La. Through its 6 O, V shares faces with 6 La, edges with 2 Cm, and corners with 2 Cr and 4 V (V–O–V 155 to 179°).", "The formation energy is relative to double hcp La, Cr's fitted energy, antiferromagnetic distorted double hcp Cm, V's fitted energy and O₂'s fitted energy.", "Occupations of the d shells' natural orbitals, out of 1 for each spin, with U = 1 eV on Cr and 1 eV on V: Cr, majority 0.98 × 3, 0.30, 0.29 and minority 0.25, 0.24, 0.12, 0.11 × 2; V, majority 0.97, 0.96, 0.26, 0.24, 0.14 and minority 0.23, 0.21, 0.12, 0.10, 0.09.", "The electrons with a U may settle in several states, and this is the lowest that a search found in this cell. The orbitals with a U have less symmetry than the starting structure, and the atoms were free to follow."]}, "run_times": {"relaxation_and_ground_state": ["r²SCAN+U single point, 11 runs (20 atoms, spin-polarised): from 2.1 min to 4.7 min (both of those: 60 k-points, light settings) on 4 vCPUs (Intel Xeon), summing to 31 min.", "r²SCAN+U single point, 41 runs (spin-polarised): from 14 s (40 atoms, 16 k-points, light settings) to 16 min (40 atoms, 96 k-points) on 16 vCPUs, summing to 83 min.", "r²SCAN+U search for the lowest filling of the orbitals, 2 runs (spin-polarised, light settings): 3.0 min (40 atoms, 8 k-points) and 7.0 min (20 atoms, 12 k-points) on 4 vCPUs (Intel Xeon).", "r²SCAN+U relaxation, 3 runs (spin-polarised): from 25 min (20 atoms, 160 k-points, 20 steps) to 35 min (40 atoms, 36 k-points, 18 steps) on 16 vCPUs (Intel Xeon), summing to 86 min.", "r²SCAN+U single point with band energies, 4 runs (40 atoms, spin-polarised): from 40 s (16 k-points, bands at 14 k-points) to 6.3 min (96 k-points, bands at 65 k-points) on 16 vCPUs, summing to 13 min.", "r²SCAN+U+SOC single point with band energies (40 atoms, 16 k-points, bands at 14 k-points): 5.1 min on 16 vCPUs (AMD EPYC).", "Together these used 53 vCPU-hours."]}}